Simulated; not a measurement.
{"formula": "SrZrP2", "space_group": "R3m", "property": "orbital make-up of the electronic states", "method": {"name": "r²SCAN, with Löwdin's projections of the states", "program": "our DFT code", "known_error": "In our tests on 61 crystals, our DFT code and VASP agreed within 0.05 eV on a centre and 1 point on a share nine times in ten, but another choice of orbitals often changes a share by 10 to 60% of itself, and typically moves a centre by 0.1 eV, or by 0.3 for an early metal's d and 0.7 for a metal's p."}, "notes": ["Our DFT code projects the states on free atoms' orbitals, made orthogonal by Löwdin's method, and our own script averages over energy, so counts and shares are approximate.", "A shell's centre is the mean energy of the middle 80% of its filled states, over all its element's atoms, and its marks are the means around their 10% and 90% points. Its count includes its share of the bonds, so a formally empty shell has one too.", "Energies are from the Fermi level, and states are counted down to −17 eV. A shell may have gaps between its marks, so its centre is a mean and needn't be a level. Weight in a distant band can pull a mark far out, and the centre too.", "Densities of states are of both spins, and are converged to about 5%, except beside narrow peaks and in dips. Those at the Fermi level are averaged over about 0.1 eV, so beside a steep edge they take in its tail.", "The rest of the states lies in shells that aren't named, such as most elements' outer s, or in no orbital, as between the atoms. Most metals' empty p shells aren't projected on, so their neighbours' counts and shares take in part of that weight.", "The empty d shell of Sr is projected on for the shares, and not for the counts.", "The d shell of Sr is wide enough to take in part of the neighbours' states, so its weight at the Fermi level can be too high."], "values": {"filled_shells": {"Zr 4d": {"electrons_per_atom": 2.7, "centre_eV": null, "lower_mark_eV": null, "upper_mark_eV": -1.3}, "P 3p": {"electrons_per_atom": 4.3, "centre_eV": -2.34, "lower_mark_eV": -3.7, "upper_mark_eV": -1.0}}, "states_at_the_fermi_level_per_eV_per_atom": 0.12, "mean_states_per_eV_per_atom_in_ranges_from_the_fermi_level": {"−1.5 to 0 eV": 0.45, "−0.3 to 0 eV": 0.13, "0 to 0.3 eV": 0.11, "0 to 1.5 eV": 0.36}, "shares_at_the_fermi_level_percent": {"P 3p": 49, "Zr 4d": 30, "Sr 4d": 18, "the rest": 4}, "states_at_the_fermi_level_per_eV_per_atom_of_its_element": {"Sr 4d": 0.085, "Zr 4d": 0.14, "P 3p": 0.12}}, "structure": {"cell": {"a": 3.908, "c": 21.248}, "sites": [["Sr", "3a", 0, 0, 0], ["Zr", "3a", 0, 0, 0.1711], ["P", "3a", 0, 0, 0.5727], ["P", "3a", 0, 0, 0.767]], "relaxed_in": "r²SCAN", "starting_structure": "a calculated one from the Alexandria database"}, "ground_state": {"method": "r²SCAN", "program": "our DFT code", "energy_above_hull_meV_per_atom": 85, "magnetic_order": "none"}, "notes_on_the_results": {"notes": ["Part of Zr 4d lies far down, among the s bands, which pull its lower mark down to −7.9 eV, and can pull its centre too, which comes out at −2.95 eV, so neither is given as a value.", "Within 1.5 eV of the Fermi level the density of states, per eV and atom and averaged over about 0.1 eV, is highest (0.96) at the lower end of that range. Within 1.5 eV of the Fermi level it is lowest (0.10) at +0.10 eV.", "The remaining notes are on the crystal's structure and ground state.", "The crystal lies 85 meV per atom above another structure of this formula, one from Alexandria in space group R-3m."]}, "run_times": {"this_property": ["Our DFT code, r²SCAN single point with density of states, 2 runs (4 atoms, 11×11×11 k-mesh, 20×20×20 k-mesh for the density of states): 29 to 34 s each on 16 vCPUs (Intel Xeon).", "Of these, the runs added for the analysis of the shells (methods run: r²SCAN) used 9.1 vCPU-minutes.", "Of these, the runs added for the analysis of the Fermi level (methods run: r²SCAN) used 7.7 vCPU-minutes.", "A calculation may also rest on runs that weren't added for it."]}}